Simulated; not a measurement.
{"conductor": "Mo (bcc)", "grain_boundary": "asymmetric 61.9° boundary (1 -5 5)/(-7 -1 1) (Σ17)", "guest": "O", "series": ["O at the asymmetric 61.9° boundary (1 -5 5)/(-7 -1 1) (Σ17) of Mo (bcc)", "5.64 guests per nm² at the asymmetric 61.9° boundary (1 -5 5)/(-7 -1 1) (Σ17) of Mo (bcc)"], "method_of_the_energies": "Plane-wave PAW DFT in our DFT code, at 0 K, without vibrations or spin–orbit coupling. The periodic cell has 290 atoms, and two boundaries about 16 Å apart, which an inversion makes alike. r²SCAN relaxed its atoms (to 0.015 eV/Å, on a coarser mesh, and without the program's test for saddles) and its third vector. The energies are single points on a mesh of 14 k-points in the whole zone, in a single layer along the normal, with a Gaussian smearing of 0.15 eV extrapolated to none, and with the search for lower electronic states on. Those in PBEsol and RPBE are on r²SCAN's structures, scaled evenly to each method's own bulk volume. The plane waves fade out smoothly around 540 eV in r²SCAN, 510 eV in PBEsol and 510 eV in RPBE. The segregation energy is the mean cost of moving a guest to the boundary from the perfect crystal, so a negative one favours the boundary. In the perfect crystal the guest has the lowest of 3 forms that r²SCAN relaxed, in holes that a learned potential proposed or in an atom's place. That cell is fixed, and has 144 sites and 64 k-points. Any of the host's atoms that are gained or lost count at the bulk's energy. The clean boundary has the same cutoffs and k-points.", "method_of_the_resistance": "Landauer transmission at zero bias between two semi-infinite perfect crystals, from plane-wave PAW DFT in our DFT code, in r²SCAN, PBEsol and LAK (the meta-GGA of Lebeda, Aschebrock and Kümmel), all on one structure. The junction's potential comes from a slab of 418 atoms, with about 15 Å or more of each crystal, k-points that span 38 Å or more, a Gaussian smearing of 0.1 eV and no search for lower electronic states. Each crystal's potential comes from a bulk run of its own. The plane waves fade out smoothly around 540 eV in r²SCAN, 510 eV in PBEsol and 570 eV in LAK. The conductance per area, G, is averaged over the electrons' energies at 300 K, with the atoms at rest, and is summed over 38 inequivalent k-points in r²SCAN, on a fixed mesh of 12×6. With G₁ and G₂ the perfect crystals' ballistic conductances, the specific resistance is 1/G − (1/G₁ + 1/G₂)/2, a formula that takes the arriving electrons' directions to be randomised. 1 fΩ m² is 10⁻¹⁵ Ω m². The junction is one boundary of the periodic cell, cut midway to the next on each side, and not relaxed again. The program's second, refined self-consistent run was left out.", "structure_found_by": "The clean boundary is the lowest that r²SCAN relaxed after a search on learned potentials. Each of its repeats was given 8 guests. 2 independent searches, and one more from their best, made 1,962 trials on the learned PET-MAD-XS, many with annealing, that varied the guests' places and the host's atoms. The learned PET-MAD ranked the best, and another learned potential annealed the lowest again. r²SCAN relaxed 12 candidates, and this is the lowest that ended soundly, as the relaxation's mesh ranked them. No larger repeat was tried, and the search kept the boundary to a layer about 10 Å thick. The host could rebuild, so the added resistance includes any change of the host's own form, and the segregation energy any gain that the clean boundary's search had missed.", "tests": "For three lone O and C atoms at such boundaries in Ru and Cu, finer meshes at the boundary changed the segregation energy by at most 0.025 eV (2.5%). A finer sum over k-points, with 15 Å of each crystal in place of 11, changed the added resistance by at most 3% of itself. Thicker grains weren't tested with a guest. Without one, grains about 1.7 times as thick changed the resistance by 7% in MoSi2, by 4% in Cu and by under 2% in seven other conductors. On 15 ordered grain boundaries in 11 conductors, 25 Å of each crystal in the slab changed the resistance by at most 0.5%. As a second code, SIESTA with TBtrans repeated 21 of our smaller general boundaries and faults in PBEsol, on the same structures and by the same formula. Of those, 9 had guests, and all were drawn at random. Our DFT code's whole resistance differed from SIESTA's by a median 0.9%, and by at most 19%.", "lab_check": "We found no usable measurement of what a known amount of an impurity adds to a boundary's resistance. On elemental metals' clean boundaries this method missed its lab check, as in earlier studies, since real polycrystals resisted up to several times as much. These energies haven't been compared with measurements.", "geometry": {"chosen": "At random, from the boundaries with unlike planes on the two sides that fit a small periodic cell, are turned by over 15° and lie over 10° from a symmetric one, leaving out those near Σ3 to Σ11. It stands for a general boundary, but isn't a draw from a real film's.", "lower grain": {"plane": "(1 -5 5)", "along_x": "[0 -1 -1]"}, "upper grain": {"plane": "(-7 -1 1)", "along_x": "[0 -1 -1]"}, "disorientation_deg": 61.9, "that_smallest_equivalent_rotation's_axis_from_the_boundary's_normal_deg": 37, "sigma": 17, "largest_strain_of_either_grain_in_the_plane_percent": 0.0, "r²SCAN_lattice_constants_A": [3.151, 3.151, 3.151]}, "doubts": ["Some of these results are doubtful; see the notes after them."], "guests_per_nm2": 5.64, "segregation_energy_eV": {"r²SCAN": -2.75, "PBEsol": -2.67, "RPBE": -2.62}, "resistance": {"r²SCAN": {"specific_resistance_fOhm_m2": 1.38, "conductance_per_fOhm_m2": 0.4528, "perfect_crystal's_ballistic_conductance_per_fOhm_m2": {"lower grain": 1.17, "upper grain": 1.24}, "percent_of_channels_reflected": {"lower grain": 61.3, "upper grain": 63.4}, "percent_that_must_reflect_for_want_of_a_channel_at_the_same_wavevector_of_this_cell": {"lower grain": 4.0, "upper grain": 9.0}, "change_in_the_resistance_on_every_other_k_point_percent": 0.8}, "PBEsol": {"specific_resistance_fOhm_m2": 1.31, "conductance_per_fOhm_m2": 0.4737, "perfect_crystal's_ballistic_conductance_per_fOhm_m2": {"lower grain": 1.21, "upper grain": 1.28}, "percent_of_channels_reflected": {"lower grain": 60.9, "upper grain": 62.9}, "percent_that_must_reflect_for_want_of_a_channel_at_the_same_wavevector_of_this_cell": {"lower grain": 4.0, "upper grain": 9.0}, "change_in_the_resistance_on_every_other_k_point_percent": 1.2}, "LAK": {"specific_resistance_fOhm_m2": 1.46, "conductance_per_fOhm_m2": 0.4309, "perfect_crystal's_ballistic_conductance_per_fOhm_m2": {"lower grain": 1.13, "upper grain": 1.2}, "percent_of_channels_reflected": {"lower grain": 61.9, "upper grain": 64.1}, "percent_that_must_reflect_for_want_of_a_channel_at_the_same_wavevector_of_this_cell": {"lower grain": 4.0, "upper grain": 10.0}, "change_in_the_resistance_on_every_other_k_point_percent": 1.1}}, "its_range_across_methods_as_percent_of_their_mean": 11.2, "resistivity_that_one_such_boundary_across_a_line_every_10_nm_would_add_uOhm_cm": {"r²SCAN": 13.8, "PBEsol": 13.1, "LAK": 14.6}, "the_clean_boundary": {"r²SCAN_energy_J_m2": 1.98, "specific_resistance_fOhm_m2": {"r²SCAN": 0.952, "PBEsol": 0.899, "LAK": 1.02}}, "added_resistance": {"fOhm_m2": {"r²SCAN": 0.425, "PBEsol": 0.408, "LAK": 0.437}, "as_percent_of_the_clean": {"r²SCAN": 44.6, "PBEsol": 45.4, "LAK": 42.6}, "agreement": "Every method has the resistance rise.", "fOhm_m2_on_every_other_k_point": {"r²SCAN": 0.435, "PBEsol": 0.427, "LAK": 0.439}}, "the_boundary": {"about": "In r²SCAN, against the perfect crystal with as many atoms. An atom is disturbed if its dozen or so nearest neighbours lie, as a root mean square, over 0.27 Å from their places on either side. Those counts, the distances and the holes are of the host's atoms alone. A guest's neighbours reach to 1.25 times its shortest bond to another element, allowing for the atoms' sizes.", "guests": [{"height_over_the_boundary's_plane_A": -0.9, "neighbours_A": [["Mo", 2.05], ["Mo", 2.09], ["Mo", 2.09], ["Mo", 2.1]], "Voronoi_volume_A3": 12.0, "Bader_charge_e": -1.19}, {"height_over_the_boundary's_plane_A": -0.5, "neighbours_A": [["Mo", 2.09], ["Mo", 2.13], ["Mo", 2.14], ["Mo", 2.2], ["Mo", 2.49]], "Voronoi_volume_A3": 12.1, "Bader_charge_e": -1.18}, {"height_over_the_boundary's_plane_A": -0.7, "neighbours_A": [["Mo", 2.03], ["Mo", 2.14], ["Mo", 2.16], ["Mo", 2.16]], "Voronoi_volume_A3": 11.2, "Bader_charge_e": -1.16}, {"height_over_the_boundary's_plane_A": 0.7, "neighbours_A": [["Mo", 2.06], ["Mo", 2.1], ["Mo", 2.13], ["Mo", 2.24], ["Mo", 2.25]], "Voronoi_volume_A3": 11.3, "Bader_charge_e": -1.21}, {"height_over_the_boundary's_plane_A": -0.5, "neighbours_A": [["Mo", 2.09], ["Mo", 2.13], ["Mo", 2.14], ["Mo", 2.2], ["Mo", 2.49]], "Voronoi_volume_A3": 12.1, "Bader_charge_e": -1.18}, {"height_over_the_boundary's_plane_A": -0.9, "neighbours_A": [["Mo", 2.05], ["Mo", 2.09], ["Mo", 2.09], ["Mo", 2.1]], "Voronoi_volume_A3": 12.0, "Bader_charge_e": -1.19}, {"height_over_the_boundary's_plane_A": 0.7, "neighbours_A": [["Mo", 2.06], ["Mo", 2.1], ["Mo", 2.13], ["Mo", 2.24], ["Mo", 2.25]], "Voronoi_volume_A3": 11.3, "Bader_charge_e": -1.21}, {"height_over_the_boundary's_plane_A": -0.7, "neighbours_A": [["Mo", 2.03], ["Mo", 2.14], ["Mo", 2.16], ["Mo", 2.16]], "Voronoi_volume_A3": 11.2, "Bader_charge_e": -1.16}], "the_guest_in_the_bulk": {"sort": "an added atom", "neighbours_A": [["Mo", 1.94], ["Mo", 1.94], ["Mo", 2.12], ["Mo", 2.2], ["Mo", 2.28], ["Mo", 2.42]], "Voronoi_volume_A3": 9.8, "Bader_charge_e": -1.28}, "with_the_guests": {"repeat's_area_A2": 141.8, "excess_volume_A3_per_A2": 0.57, "disturbed_atoms_per_nm2": 31.0, "thickness_of_their_layer_A": 5.8, "change_in_pairs_within_3.8_A_per_nm2": {"Mo–Mo": -24.0}, "shortest_distances_A": {"Mo–Mo": {"here": 2.51, "in_the_bulk": 2.73}}, "roomiest_hole's_distance_to_its_atoms_A": {"here": 2.42, "in_the_bulk": 1.76}}, "clean": {"repeat's_area_A2": 141.8, "excess_volume_A3_per_A2": 0.24, "disturbed_atoms_per_nm2": 29.6, "thickness_of_their_layer_A": 5.2, "change_in_pairs_within_3.8_A_per_nm2": {"Mo–Mo": -5.6}, "shortest_distances_A": {"Mo–Mo": {"here": 2.39, "in_the_bulk": 2.73}}, "roomiest_hole's_distance_to_its_atoms_A": {"here": 2.19, "in_the_bulk": 1.76}}}, "structure": {"repeat_in_the_plane_A": [[8.9117, 0.0, 0.0], [2.2279, 15.9106, 0.0]], "lower_crystal": {"fills_the_heights_below_A": -0.11, "vectors_A": [[-4.4558, 0.0, 0.0], [-2.2279, -15.9106, 0.0], [2.2279, 1.5599, 0.2206]], "atoms_A": [["Mo", 7.798, 7.955, 0.0]]}, "atoms_between_A": [["Mo", 7.798, 7.955, 0.0], ["Mo", 3.342, 7.955, 0.0], ["Mo", 5.569, 9.518, 0.228], ["Mo", 10.025, 9.518, 0.228], ["Mo", 3.339, 11.072, 0.471], ["Mo", 7.795, 11.072, 0.471], ["Mo", 5.565, 12.631, 0.693], ["Mo", 10.021, 12.631, 0.693], ["Mo", 7.792, 14.183, 0.897], ["Mo", 3.336, 14.183, 0.897], ["Mo", 10.022, 15.745, 1.101], ["Mo", 5.566, 15.745, 1.101], ["Mo", 1.112, 1.404, 1.31], ["Mo", 5.568, 1.404, 1.31], ["Mo", 7.799, 2.971, 1.52], ["Mo", 3.343, 2.971, 1.52], ["Mo", 5.571, 4.528, 1.734], ["Mo", 1.116, 4.528, 1.734], ["Mo", 7.803, 6.082, 1.973], ["Mo", 3.347, 6.082, 1.973], ["Mo", 5.579, 7.65, 2.211], ["Mo", 1.123, 7.65, 2.211], ["Mo", 7.803, 9.224, 2.424], ["Mo", 3.347, 9.224, 2.424], ["Mo", 5.565, 10.772, 2.676], ["Mo", 10.021, 10.772, 2.676], ["Mo", 3.332, 12.322, 2.912], ["Mo", 7.788, 12.322, 2.912], ["Mo", 10.014, 13.871, 3.123], ["Mo", 5.558, 13.871, 3.123], ["Mo", 3.33, 15.444, 3.303], ["Mo", 7.786, 15.444, 3.303], ["Mo", 7.795, 1.102, 3.492], ["Mo", 3.339, 1.102, 3.492], ["Mo", 5.578, 2.659, 3.723], ["Mo", 1.122, 2.659, 3.723], ["Mo", 3.357, 4.212, 3.968], ["Mo", 7.813, 4.212, 3.968], ["Mo", 5.591, 5.769, 4.175], ["Mo", 1.136, 5.769, 4.175], ["Mo", 7.824, 7.317, 4.388], ["Mo", 3.368, 7.317, 4.388], ["Mo", 10.05, 8.919, 4.62], ["Mo", 5.594, 8.919, 4.62], ["Mo", 3.349, 10.478, 4.897], ["Mo", 7.805, 10.478, 4.897], ["Mo", 5.564, 12.019, 5.179], ["Mo", 10.02, 12.019, 5.179], ["Mo", 3.327, 13.55, 5.389], ["Mo", 7.783, 13.55, 5.389], ["Mo", 5.552, 15.106, 5.467], ["Mo", 10.008, 15.106, 5.467], ["Mo", 5.557, 0.772, 5.631], ["Mo", 1.101, 0.772, 5.631], ["Mo", 3.336, 2.427, 5.923], ["Mo", 7.792, 2.427, 5.923], ["Mo", 1.151, 3.903, 6.242], ["Mo", 5.607, 3.903, 6.242], ["Mo", 7.883, 5.52, 6.351], ["Mo", 3.427, 5.52, 6.351], ["Mo", 1.222, 7.037, 6.595], ["Mo", 5.678, 7.037, 6.595], ["Mo", 7.865, 8.534, 6.687], ["Mo", 3.409, 8.534, 6.687], ["Mo", 10.061, 10.138, 7.161], ["Mo", 5.605, 10.138, 7.161], ["Mo", 7.758, 11.724, 7.464], ["Mo", 3.302, 11.724, 7.464], ["O", 5.051, 5.337, 7.655], ["O", 9.507, 5.337, 7.655], ["Mo", 3.304, 0.498, 7.683], ["Mo", 7.76, 0.498, 7.683], ["Mo", 9.995, 13.333, 7.706], ["Mo", 5.539, 13.333, 7.706], ["Mo", 3.318, 14.905, 7.708], ["Mo", 7.773, 14.905, 7.708], ["O", 7.235, 6.885, 7.895], ["O", 2.779, 6.885, 7.895], ["Mo", 5.487, 1.857, 8.072], ["Mo", 1.031, 1.857, 8.072], ["O", 9.385, 8.351, 8.108], ["O", 4.929, 8.351, 8.108], ["Mo", 3.272, 9.349, 9.15], ["Mo", 7.728, 9.349, 9.15], ["Mo", 3.184, 2.644, 9.262], ["Mo", 7.64, 2.644, 9.262], ["O", 7.566, 4.743, 9.31], ["O", 3.11, 4.744, 9.31], ["Mo", 5.49, 11.374, 9.495], ["Mo", 9.945, 11.374, 9.495], ["Mo", 5.34, 4.63, 9.561], ["Mo", 0.885, 4.63, 9.561], ["Mo", 7.707, 13.446, 9.814], ["Mo", 3.251, 13.446, 9.814], ["Mo", 3.075, 6.744, 10.029], ["Mo", 7.531, 6.744, 10.029], ["Mo", 9.887, 15.687, 10.204], ["Mo", 5.432, 15.687, 10.204], ["Mo", 5.444, 8.863, 10.494], ["Mo", 9.9, 8.863, 10.494], ["Mo", 0.964, 2.132, 10.745], ["Mo", 5.419, 2.132, 10.745], ["Mo", 7.68, 11.09, 10.961], ["Mo", 3.224, 11.09, 10.961], ["Mo", 7.644, 4.269, 11.318], ["Mo", 3.188, 4.269, 11.318], ["Mo", 5.447, 13.271, 11.332], ["Mo", 9.903, 13.271, 11.332], ["Mo", 0.959, 6.407, 11.548], ["Mo", 5.414, 6.407, 11.548], ["Mo", 7.663, 15.453, 11.716], ["Mo", 3.207, 15.453, 11.716], ["Mo", 3.2, 8.564, 12.061], ["Mo", 7.656, 8.564, 12.061], ["Mo", 3.196, 1.713, 12.234], ["Mo", 7.652, 1.713, 12.234], ["Mo", 5.446, 10.775, 12.498], ["Mo", 9.902, 10.775, 12.498], ["Mo", 5.417, 3.914, 12.747], ["Mo", 0.961, 3.914, 12.747], ["Mo", 3.213, 12.981, 12.925], ["Mo", 7.669, 12.981, 12.925], ["Mo", 7.651, 6.119, 13.168], ["Mo", 3.195, 6.119, 13.168], ["Mo", 9.892, 15.152, 13.344], ["Mo", 5.436, 15.152, 13.344], ["Mo", 9.881, 8.298, 13.576], ["Mo", 5.425, 8.298, 13.576], ["Mo", 0.975, 1.405, 13.789], ["Mo", 5.431, 1.405, 13.789], ["Mo", 7.659, 10.485, 14.012], ["Mo", 3.203, 10.485, 14.012], ["Mo", 7.658, 3.588, 14.286], ["Mo", 3.202, 3.588, 14.286], ["Mo", 5.433, 12.672, 14.452], ["Mo", 9.888, 12.672, 14.452], ["Mo", 5.429, 5.797, 14.69], ["Mo", 0.973, 5.797, 14.69], ["Mo", 7.658, 14.847, 14.866], ["Mo", 3.202, 14.847, 14.866], ["Mo", 3.205, 7.987, 15.132], ["Mo", 7.661, 7.987, 15.132], ["Mo", 3.198, 1.1, 15.338], ["Mo", 7.654, 1.1, 15.338], ["Mo", 5.435, 10.174, 15.563], ["Mo", 9.891, 10.174, 15.563]], "upper_crystal": {"fills_the_heights_above_A": 15.678, "vectors_A": [[-4.4558, 0.0, 0.0], [2.228, -15.9106, 0.0], [0.0, -6.8634, 0.2206]], "atoms_A": [["Mo", 9.885, 3.299, 15.789]]}}, "notes_on_the_results": {"doubts": ["Fewer than two of the independent searches ended on a form that r²SCAN puts within 0.03 J/m² of this one, so a lower one may well exist."]}, "run_times": ["search for the boundary's low forms, on the learned potentials PET-MAD-XS and PET-MAD, 3 runs: 4,540 to 4,768 s each on 32 vCPUs (AMD EPYC).", "anneals by molecular dynamics, and relaxations with a learned potential, and not DFT (290 atoms): 371 s on one shared H100.", "r²SCAN relaxation of a form of the boundary, in our DFT code, 12 runs (288 to 290 atoms): 21 to 31 s each on one H100.", "r²SCAN single points of the grains' perfect crystals, in our DFT code (1 atoms): 9 s on one H200.", "r²SCAN relaxation of the clean boundary, in our DFT code (274 atoms): 12 s on one H200.", "relaxations of the guest in the perfect crystal's holes, on the learned potential PET-MAD (145 atoms): 72 s on 32 vCPUs (AMD EPYC).", "r²SCAN relaxation of the guest in the perfect crystal, in our DFT code, 3 runs (144 to 145 atoms): 22 to 33 s each on one H200.", "r²SCAN single point of the perfect supercell, in our DFT code, 2 runs (144 atoms): 8 to 79 s each on one H200.", "r²SCAN single point of the guest in the perfect crystal, in our DFT code (145 atoms): 90 s on one H200.", "PBEsol relaxation of the bulk, in our DFT code (1 atoms): 7 s on 16 vCPUs (AMD EPYC).", "PBEsol single point of the guest in the perfect crystal, in our DFT code (145 atoms): 57 s on one H200.", "PBEsol single point of the perfect supercell, in our DFT code (144 atoms): 38 s on one H200.", "RPBE relaxation of the bulk, in our DFT code (1 atoms): 9 s on 16 vCPUs (AMD EPYC).", "RPBE single point of the guest in the perfect crystal, in our DFT code (145 atoms): 58 s on one H200.", "RPBE single point of the perfect supercell, in our DFT code (144 atoms): 38 s on one H200.", "r²SCAN single point of the bicrystal with its guests, in our DFT code (290 atoms): 186 s on one H100.", "r²SCAN single points of the grains' perfect crystals, in our DFT code (1 atoms): 15 s on one H100.", "PBEsol single point of the bicrystal with its guests, in our DFT code (290 atoms): 89 s on one H100.", "PBEsol single points of the grains' perfect crystals, in our DFT code (1 atoms): 26 s on one H200.", "RPBE single point of the bicrystal with its guests, in our DFT code (290 atoms): 94 s on one H100.", "RPBE single points of the grains' perfect crystals, in our DFT code (1 atoms): 10 s on one H200.", "r²SCAN single point of the bicrystal, in our DFT code (274 atoms): 152 s on one H200.", "PBEsol single point of the bicrystal, in our DFT code (274 atoms): 77 s on one H200.", "RPBE single point of the bicrystal, in our DFT code (274 atoms): 82 s on one H200.", "r²SCAN transmission in our DFT code (418 atoms): 914 s on one H100.", "PBEsol transmission in our DFT code (418 atoms): 801 s on one H100.", "LAK transmission in our DFT code (418 atoms): 1,010 s on one H100.", "r²SCAN transmission in our DFT code (410 atoms): 498 s on one H200.", "PBEsol transmission in our DFT code (410 atoms): 430 s on one H200.", "LAK transmission in our DFT code (410 atoms): 513 s on one H200.", "r²SCAN relaxation of the boundary with its guests taken out again, in our DFT code (274 atoms): 40 s on one H100."]}